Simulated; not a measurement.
{"series": "Capture at the (+1/0) level of B_Ga in zinc-blende GaAs, alone and with a neighbouring defect", "what_changes": "the neighbour", "about": "These values are gathered from the members' own records, and the series may have further members that aren't given here. A pair of members is compared in the methods that have both. The methods disagree on it if two put it in opposite orders, each by more than any stated margin, and it's otherwise too close to tell if one is within that margin. Signs are counted likewise. A percentage is null where the mean size is within the margin. Agreement between methods doesn't show that they're right.", "quantities": [{"quantity": "the level above the valence band, in eV", "methods_and_checks": ["DFT, in supercells of 120 to 224 sites, with the screened hybrid HSE06, r²SCAN with 1/ε∞ of exact exchange (DD-r²SCAN), the middle-range hybrid HISS and plain r²SCAN. Each has its own band edges and its own curves, along the line between the two charges' minima. A small v is a vacancy. HSE06's levels passed their lab check, missing 55 measured ones, mostly in Si, Ge and GaN, by 0.13 eV on average (10% of the gap), while HISS's and r²SCAN's failed it. HSE06's differences within a host missed by 0.14 eV, nearly their own mean size, its only three in oxides were about 0.4 eV too shallow, and no gate oxide or silicon nitride was checked."], "members": [{"member": "B_Ga–v_As", "note": "Its own record has further notes.", "HSE06": 1.01, "DD-r²SCAN": 0.95, "HISS": 1.15}, {"member": "B_Ga–H_i", "note": "Its own record has further notes.", "HSE06": 0.39, "HISS": 0.49}, {"member": "B_Ga–O_As", "note": "0 is never the stable charge. Its own record has further notes. In B_Ga–O_As(+1), O has left its site. In B_Ga–O_As(0), O has left its site.", "HSE06": 1.01, "DD-r²SCAN": 0.93, "r²SCAN": 0.69}, {"member": "B_Ga–S_As", "note": "Its own record has further notes.", "HSE06": 1.13, "DD-r²SCAN": 1.05, "HISS": 1.29, "r²SCAN": 0.85}, {"member": "B_Ga–Ga_As", "note": "Its own record has further notes.", "HSE06": 0.23, "DD-r²SCAN": 0.23, "HISS": 0.33}, {"member": "As_Ga–B_Ga", "DD-r²SCAN": 0.72, "HISS": 0.94}]}, {"quantity": "the mean of the two charges' relaxation energies, in eV", "methods_and_checks": ["DFT, in supercells of 120 to 224 sites, with the screened hybrid HSE06, r²SCAN with 1/ε∞ of exact exchange (DD-r²SCAN), the middle-range hybrid HISS and plain r²SCAN. Each has its own band edges and its own curves, along the line between the two charges' minima. A small v is a vacancy. These missed their lab check: 20 in HSE06, mostly in GaN, were too large by 0.17 eV on average (53% of their mean), as an offset and not a factor, though changes within a host were good to 28%."], "members": [{"member": "B_Ga–v_As", "note": "Its own record has further notes."}, {"member": "B_Ga–H_i", "note": "Its own record has further notes."}, {"member": "B_Ga–O_As", "note": "0 is never the stable charge. Its own record has further notes. In B_Ga–O_As(+1), O has left its site. In B_Ga–O_As(0), O has left its site."}, {"member": "B_Ga–S_As", "note": "Its own record has further notes."}, {"member": "B_Ga–Ga_As", "note": "Its own record has further notes. DD-r²SCAN's rests on an extended curve."}, {"member": "As_Ga–B_Ga"}]}, {"quantity": "the classical barrier to capturing an electron, in eV, where the level is in the gap and the curves give one under 2.5", "methods_and_checks": ["DFT, in supercells of 120 to 224 sites, with the screened hybrid HSE06, r²SCAN with 1/ε∞ of exact exchange (DD-r²SCAN), the middle-range hybrid HISS and plain r²SCAN. Each has its own band edges and its own curves, along the line between the two charges' minima. A small v is a vacancy. These missed their lab check: half of 16 in HSE06 were 0.12 to 2.3 eV where the measured activation energy is under 0.09, so a high one doesn't show that the real capture is slow."], "members": [{"member": "B_Ga–v_As", "note": "Its own record has further notes.", "r²SCAN": 0.01}, {"member": "B_Ga–H_i", "note": "Its own record has further notes."}, {"member": "B_Ga–O_As", "note": "0 is never the stable charge. Its own record has further notes. In B_Ga–O_As(+1), O has left its site. In B_Ga–O_As(0), O has left its site.", "HSE06": 0.0, "DD-r²SCAN": 0.0, "r²SCAN": 0.02}, {"member": "B_Ga–S_As", "note": "Its own record has further notes. HSE06's rests on an extended curve.", "HSE06": 0.01, "DD-r²SCAN": 0.04, "r²SCAN": 0.0}, {"member": "B_Ga–Ga_As", "note": "Its own record has further notes. HSE06's, DD-r²SCAN's and HISS's rest on an extended curve."}, {"member": "As_Ga–B_Ga"}]}, {"quantity": "the classical barrier to capturing a hole, in eV, where the level is in the gap and the curves give one under 2.5", "methods_and_checks": ["DFT, in supercells of 120 to 224 sites, with the screened hybrid HSE06, r²SCAN with 1/ε∞ of exact exchange (DD-r²SCAN), the middle-range hybrid HISS and plain r²SCAN. Each has its own band edges and its own curves, along the line between the two charges' minima. A small v is a vacancy. These missed their lab check: half of 16 in HSE06 were 0.12 to 2.3 eV where the measured activation energy is under 0.09, so a high one doesn't show that the real capture is slow."], "members": [{"member": "B_Ga–v_As", "note": "Its own record has further notes. HSE06's, DD-r²SCAN's, HISS's and r²SCAN's rest on an extended curve."}, {"member": "B_Ga–H_i", "note": "Its own record has further notes.", "HSE06": 0.0, "DD-r²SCAN": 0.0, "HISS": 0.01, "r²SCAN": 0.02}, {"member": "B_Ga–O_As", "note": "0 is never the stable charge. Its own record has further notes. In B_Ga–O_As(+1), O has left its site. In B_Ga–O_As(0), O has left its site. HSE06's, DD-r²SCAN's and r²SCAN's rest on an extended curve.", "HSE06": 0.05, "DD-r²SCAN": 0.05, "r²SCAN": 0.01}, {"member": "B_Ga–S_As", "note": "Its own record has further notes."}, {"member": "B_Ga–Ga_As", "note": "Its own record has further notes. HSE06's, DD-r²SCAN's and HISS's rest on an extended curve.", "HSE06": 0.0, "DD-r²SCAN": 0.01, "HISS": 0.02}, {"member": "As_Ga–B_Ga", "note": "r²SCAN's rests on an extended curve."}]}]}